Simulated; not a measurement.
{"formula": "PtAu", "space_group": "R-3m", "property": "plasma frequency and Fermi velocity", "method": {"name": "r²SCAN", "program": "The DFT code and BoltzTraP2 26.3.1", "known_error": "In our tests on 28 metals, its plasma frequencies missed the measured ones by 13% in the median and were mostly too high, most of all in the magnets Fe and FeSn, at 1.7 and 2.6 times the measured."}, "notes": ["BoltzTraP2 interpolated the bands from 765 irreducible k-points. The sums over the Fermi surface are at 300 K, without spin–orbit coupling. The plasma frequency is Drude's, unscreened. All electrons are taken to have one mean free path λ, which isn't calculated. Correlations that make electrons heavier are left out."], "values": {"plasma_frequency_eV": 6.31, "rms_fermi_velocity_1e5_m_per_s": 5.53, "resistivity_times_mean_free_path_1e-16_ohm_m2": 7.81, "lowest_plasma_frequency_eV": 5.38, "highest_plasma_frequency_eV": 6.72, "resistivity_times_mean_free_path_along_best_axis_1e-16_ohm_m2": 6.64, "resistivity_times_mean_free_path_along_worst_axis_1e-16_ohm_m2": 12.1}, "structure": {"cell": {"a": 2.828, "c": 28.274}, "sites": [["Pt", "6c", 0, 0, 0.1264], ["Au", "6c", 0, 0, 0.3764]], "relaxed_in": "r²SCAN", "starting_structure": "a calculated one from the Alexandria database"}, "ground_state": {"method": "r²SCAN", "program": "dft", "energy_above_hull_meV_per_atom": 30, "magnetic_order": "none"}, "notes_on_the_results": {"notes": ["The plasma frequency is 6.72 eV in the ab plane and 5.38 along c, with a root mean square of 6.31. On their own k-mesh, these sums have 0.81 states per eV and atom at the Fermi level.", "The resistivity times λ is 6.64 × 10⁻¹⁶ Ω m² in the ab plane and 12.1 along c, with a harmonic mean of 7.81.", "The remaining notes are on the crystal's structure and ground state.", "Another structure of this formula, one from the Materials Project in space group R-3m too but with its atoms arranged differently, lies 6 meV per atom below the crystal."]}, "run_times": {"this_property": ["r²SCAN single point with band energies, 5 runs (4 atoms, 784 k-points): from 13 s (bands at 765 k-points) to 39 s (bands at 320 k-points) on 4 vCPUs, summing to 2.0 min.", "BoltzTraP2, band interpolation and Boltzmann transport, 3 runs (4 atoms, 8 bands): from 12 s (111 irreducible k-points) to 17 s (338 irreducible k-points) on 4 vCPUs (AMD EPYC), summing to 42 s.", "Together these used 11 vCPU-minutes."]}}